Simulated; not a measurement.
{"formula": "CrUS4", "space_group": "P2/m", "property": "orbital make-up of the electronic states", "method": {"name": "r²SCAN+rVV10, with Löwdin's projections of the states", "program": "our DFT code", "known_error": "In our tests on 61 crystals, our DFT code and VASP agreed within 0.05 eV on a centre and 1 point on a share nine times in ten, but another choice of orbitals often changes a share by 10 to 60% of itself, and typically moves a centre by 0.1 eV, or by 0.3 for an early metal's d and 0.7 for a metal's p."}, "notes": ["Our DFT code projects the states on free atoms' orbitals, made orthogonal by Löwdin's method, and our own script averages over energy, so counts and shares are approximate.", "A shell's centre is the mean energy of the middle 80% of its filled states, over all its element's atoms, and its marks are the means around their 10% and 90% points. Its count includes its share of the bonds, so a formally empty shell has one too.", "In reality the 5f states of U are much changed by spin–orbit coupling and by correlation, which are left out, so their figures are only a rough guide.", "The shares of the highest filled and the lowest empty state are means over any states that are degenerate with them. Those within 0.3 eV can differ, since a flatter band nearby can outweigh that state.", "The rest of the states lies in shells that aren't named, such as most elements' outer s, or in no orbital, as between the atoms. Most metals' empty p shells aren't projected on, so their neighbours' counts and shares take in part of that weight.", "The d shell of U is wide enough to take in part of the neighbours' states, so its weight in the filled states can be too high.", "The remaining notes are on the crystal's structure and ground state.", "A partly filled 5f shell has several states in r²SCAN, and a calculation can end in one that is up to 0.1 eV per atom above the lowest, with another gap and another ranking of the magnetic orders.", "The ground state's moments on uranium are the spins alone, without the orbital moments that spin–orbit coupling brings. The real moments on uranium, and their order, may be quite different, or they may vanish.", "r²SCAN puts the filled 5f levels of uranium too high and the empty ones too low, so the real gap may be much wider than r²SCAN's.", "With spin–orbit coupling a gap in r²SCAN+rVV10 is usually too narrow, so it needn't be nearer the real one than the gap without.", "r²SCAN+rVV10 can choose the wrong magnetic order, or give one to a crystal that really has none."], "caution": "The crystal's structure or ground state is in some doubt; see the notes after the results.", "values": {"filled_shells": {"Cr 3d": {"electrons_per_atom": 4.7, "centre_eV": -2.11, "lower_mark_eV": -4.6, "upper_mark_eV": -0.8}, "U 6d": {"electrons_per_atom": 2.6, "centre_eV": null, "lower_mark_eV": null, "upper_mark_eV": -1.7}, "U 5f": {"electrons_per_atom": 2.8, "centre_eV": -0.92, "lower_mark_eV": -2.8, "upper_mark_eV": -0.1}, "S 3p": {"electrons_per_atom": 4.4, "centre_eV": -2.48, "lower_mark_eV": -4.1, "upper_mark_eV": -0.9}}, "shares_within_0.3_eV_of_the_valence_band_top_percent": {"U 5f": 93, "S 3p": 4, "Cr 3d": 2}, "shares_within_0.3_eV_of_the_conduction_band_bottom_percent": {"U 5f": 82, "S 3p": 7, "U 6d": 5, "Cr 3d": 3, "the rest": 3}, "shares_of_the_highest_filled_state_percent": {"U 5f": 99, "S 3p": 1}, "shares_of_the_lowest_empty_state_percent": {"U 5f": 80, "Cr 3d": 8, "S 3p": 5, "U 6d": 4, "the rest": 3}, "other_spins_edge_below_the_valence_band_top_eV": 0.31, "other_spins_edge_above_the_conduction_band_bottom_eV": 0.57, "top_and_bottom_have_opposite_spins": false}, "structure": {"cell": {"a": 6.159, "b": 3.766, "c": 5.809, "beta": 89.54}, "sites": [["Cr", "1a", 0, 0, 0], ["U", "1e", 0.5, 0.5, 0], ["S", "2m", 0.3113, 0, 0.2484], ["S", "2n", 0.1452, 0.5, 0.7703]], "relaxed_in": "r²SCAN+rVV10", "starting_structure": "a calculated one from the Alexandria database"}, "ground_state": {"method": "r²SCAN+rVV10", "program": "our DFT code", "energy_above_hull_meV_per_atom": 75, "magnetic_order": "ferromagnetic", "kind_of_order_is_decided_in_this_method": false}, "notes_on_the_results": {"notes": ["Part of U 6d lies far down, among the s bands, which pull its lower mark down to −12.5 eV, and can pull its centre too, which comes out at −4.87 eV, so neither is given as a value.", "Energies are from the valence-band top, and states are counted down to −12 eV, or −17 for Cr 3d, U 6d and S 3p. A shell may have gaps between its marks, so its centre is a mean and needn't be a level. Weight in a distant band can pull a mark far out, and the centre too.", "The remaining notes are on the crystal's structure and ground state.", "The magnetic order is undecided, since the lowest states are too close to rank with confidence."]}, "run_times": {"this_property": ["Our DFT code, r²SCAN+rVV10 single point with density of states (6 atoms, 200 k-points, 1,350-point k-mesh for the density of states, spin-polarised): 46 s on 16 vCPUs (Intel Xeon)."]}}